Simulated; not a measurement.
{"formula": "CaAg(SeO3)2", "space_group": "C2/c", "property": "infrared spectrum", "method": {"name": "r²SCAN, from the harmonic vibrations at Γ and the Born charges, with those charges from Berry phases, and with the electronic permittivity in HSE06", "program": "dft", "known_error": "In our tests of r²SCAN on 200 measured infrared and Raman lines of 41 crystals, half of the frequencies were within 1.6% and nine in ten within 7%, soft ones worst, but no intensity was compared with a measurement; none of those tests was on a magnet."}, "notes": ["In our tests HSE06's electronic permittivity was 5% below the measured one in MnO, and 7 to 25% below PBEsol+U's in four oxides.", "By symmetry, the optical modes are 13Ag + 14Bg, seen in Raman spectra alone; and 15Au + 15Bu, seen in infrared spectra alone.", "Only a few kinds of bond are examined in naming a mode's motion, so it may also stretch others.", "The magnetic order has less symmetry than the atoms, and the modes are averaged over its domains, so any splitting that it causes is left out.", "The lines are at their harmonic, transverse frequencies. Stability away from Γ wasn't calculated. Intensities are areas, averaged over directions and for a mole of the formula as it's written. A relative one has the largest as 100, and is null where symmetry forbids the line. Brackets give the direction of the field that is absorbed. Only the main shares of the kinetic energy are given.", "The remaining notes are on the crystal's structure and ground state.", "r²SCAN can choose the wrong magnetic order, or give one to a crystal that really has none."], "caution": "The crystal's structure or ground state is in some doubt; see the notes after the results.", "values": {"infrared_active_lines": 30, "strongest_line_cm-1": 633, "its_intensity_km_per_mol": 2357, "total_intensity_km_per_mol": 5897, "highest_polar_longitudinal_frequency_cm-1": 870, "lines": [{"frequency_cm-1": 39, "symmetry": "Bg", "relative_intensity": null, "raman_active": true, "kinetic_energy": "Se 47%, O 36%, Ca 17%", "motion": "shifts SeO₃ groups"}, {"frequency_cm-1": 53, "symmetry": "Au (∥ b)", "relative_intensity": 0, "raman_active": false, "kinetic_energy": "Ag 57%, Se 29%"}, {"frequency_cm-1": 64, "symmetry": "Bu (⊥ b)", "relative_intensity": 0, "raman_active": false, "kinetic_energy": "Ag 43%, Se 33%, O 23%"}, {"frequency_cm-1": 66, "symmetry": "Ag", "relative_intensity": null, "raman_active": true, "kinetic_energy": "Se 53%, O 26%, Ca 21%", "motion": "shifts SeO₃ groups"}, {"frequency_cm-1": 83, "symmetry": "Au (∥ b)", "relative_intensity": 0, "raman_active": false, "kinetic_energy": "Se 50%, O 25%, Ag 24%", "motion": "shifts SeO₃ groups"}, {"frequency_cm-1": 83, "symmetry": "Ag", "relative_intensity": null, "raman_active": true, "kinetic_energy": "Se 53%, O 47%", "motion": "shifts SeO₃ groups"}, {"frequency_cm-1": 97, "symmetry": "Bu (⊥ b)", "relative_intensity": 0, "raman_active": false, "kinetic_energy": "Ag 66%"}, {"frequency_cm-1": 99, "symmetry": "Bg", "relative_intensity": null, "raman_active": true, "kinetic_energy": "Se 58%, O 32%", "motion": "shifts SeO₃ groups"}, {"frequency_cm-1": 111, "symmetry": "Bg", "relative_intensity": null, "raman_active": true, "kinetic_energy": "Se 63%, O 37%", "motion": "shifts SeO₃ groups"}, {"frequency_cm-1": 112, "symmetry": "Ag", "relative_intensity": null, "raman_active": true, "kinetic_energy": "Se 58%, O 40%", "motion": "shifts SeO₃ groups"}, {"frequency_cm-1": 113, "symmetry": "Au (∥ b)", "relative_intensity": 0, "raman_active": false, "kinetic_energy": "O 46%, Ag 37%"}, {"frequency_cm-1": 117, "symmetry": "Au (∥ b)", "relative_intensity": 0, "raman_active": false, "kinetic_energy": "Ag 42%, O 30%, Se 24%"}, {"frequency_cm-1": 136, "symmetry": "Bu (⊥ b)", "relative_intensity": 0, "raman_active": false, "kinetic_energy": "O 43%, Ag 30%, Se 27%"}, {"frequency_cm-1": 142, "symmetry": "Au (∥ b)", "relative_intensity": 2, "raman_active": false, "kinetic_energy": "Ca 44%, Ag 30%"}, {"frequency_cm-1": 148, "symmetry": "Bg", "relative_intensity": null, "raman_active": true, "kinetic_energy": "O 60%, Ca 30%", "motion": "turns SeO₃ groups"}, {"frequency_cm-1": 151, "symmetry": "Ag", "relative_intensity": null, "raman_active": true, "kinetic_energy": "O 74%, Se 18%", "motion": "turns SeO₃ groups"}, {"frequency_cm-1": 161, "symmetry": "Bu (⊥ b)", "relative_intensity": 4, "raman_active": false, "kinetic_energy": "Ca 42%, O 33%, Se 17%"}, {"frequency_cm-1": 172, "symmetry": "Bu (⊥ b)", "relative_intensity": 2, "raman_active": false, "kinetic_energy": "Se 31%, Ag 31%, O 23%"}, {"frequency_cm-1": 173, "symmetry": "Ag", "relative_intensity": null, "raman_active": true, "kinetic_energy": "Ca 62%, Se 21%, O 17%"}, {"frequency_cm-1": 180, "symmetry": "Bg", "relative_intensity": null, "raman_active": true, "kinetic_energy": "Ca 50%, O 34%, Se 16%"}, {"frequency_cm-1": 181, "symmetry": "Au (∥ b)", "relative_intensity": 0, "raman_active": false, "kinetic_energy": "O 69%", "motion": "turns SeO₃ groups"}, {"frequency_cm-1": 190, "symmetry": "Au (∥ b)", "relative_intensity": 2, "raman_active": false, "kinetic_energy": "Ca 29%, O 28%, Se 28%"}, {"frequency_cm-1": 199, "symmetry": "Bu (⊥ b)", "relative_intensity": 3, "raman_active": false, "kinetic_energy": "O 61%, Ca 21%", "motion": "turns SeO₃ groups"}, {"frequency_cm-1": 219, "symmetry": "Ag", "relative_intensity": null, "raman_active": true, "kinetic_energy": "O 92%", "motion": "turns SeO₃ groups"}, {"frequency_cm-1": 223, "symmetry": "Bu (⊥ b)", "relative_intensity": 12, "raman_active": false, "kinetic_energy": "Ca 85%"}, {"frequency_cm-1": 229, "symmetry": "Bg", "relative_intensity": null, "raman_active": true, "kinetic_energy": "O 60%, Ca 26%", "motion": "turns SeO₃ groups"}, {"frequency_cm-1": 252, "symmetry": "Au (∥ b)", "relative_intensity": 15, "raman_active": false, "kinetic_energy": "O 76%, Ag 17%"}, {"frequency_cm-1": 253, "symmetry": "Bg", "relative_intensity": null, "raman_active": true, "kinetic_energy": "O 80%, Ca 20%", "motion": "turns SeO₃ groups"}, {"frequency_cm-1": 261, "symmetry": "Ag", "relative_intensity": null, "raman_active": true, "kinetic_energy": "O 81%, Se 17%", "motion": "turns SeO₃ groups"}, {"frequency_cm-1": 269, "symmetry": "Bu (⊥ b)", "relative_intensity": 7, "raman_active": false, "kinetic_energy": "O 63%, Ag 20%, Se 16%"}, {"frequency_cm-1": 272, "symmetry": "Bg", "relative_intensity": null, "raman_active": true, "kinetic_energy": "Ca 43%, O 41%, Se 17%"}, {"frequency_cm-1": 283, "symmetry": "Bu (⊥ b)", "relative_intensity": 0, "raman_active": false, "kinetic_energy": "O 78%"}, {"frequency_cm-1": 291, "symmetry": "Au (∥ b)", "relative_intensity": 0, "raman_active": false, "kinetic_energy": "O 64%, Ag 18%, Se 18%"}, {"frequency_cm-1": 357, "symmetry": "Ag", "relative_intensity": null, "raman_active": true, "kinetic_energy": "O 92%", "motion": "bends SeO₃ groups"}, {"frequency_cm-1": 358, "symmetry": "Bg", "relative_intensity": null, "raman_active": true, "kinetic_energy": "O 91%", "motion": "bends SeO₃ groups"}, {"frequency_cm-1": 369, "symmetry": "Bu (⊥ b)", "relative_intensity": 1, "raman_active": false, "kinetic_energy": "O 89%", "motion": "bends SeO₃ groups"}, {"frequency_cm-1": 371, "symmetry": "Au (∥ b)", "relative_intensity": 8, "raman_active": false, "kinetic_energy": "O 89%", "motion": "bends SeO₃ groups"}, {"frequency_cm-1": 406, "symmetry": "Ag", "relative_intensity": null, "raman_active": true, "kinetic_energy": "O 93%", "motion": "bends SeO₃ groups"}, {"frequency_cm-1": 411, "symmetry": "Bg", "relative_intensity": null, "raman_active": true, "kinetic_energy": "O 92%", "motion": "bends SeO₃ groups"}, {"frequency_cm-1": 448, "symmetry": "Bu (⊥ b)", "relative_intensity": 3, "raman_active": false, "kinetic_energy": "O 88%", "motion": "bends SeO₃ groups"}, {"frequency_cm-1": 449, "symmetry": "Au (∥ b)", "relative_intensity": 0, "raman_active": false, "kinetic_energy": "O 87%", "motion": "bends SeO₃ groups"}, {"frequency_cm-1": 487, "symmetry": "Bg", "relative_intensity": null, "raman_active": true, "kinetic_energy": "O 85%", "motion": "bends SeO₃ groups"}, {"frequency_cm-1": 489, "symmetry": "Ag", "relative_intensity": null, "raman_active": true, "kinetic_energy": "O 86%", "motion": "bends SeO₃ groups"}, {"frequency_cm-1": 495, "symmetry": "Bu (⊥ b)", "relative_intensity": 14, "raman_active": false, "kinetic_energy": "O 78%", "motion": "bends SeO₃ groups"}, {"frequency_cm-1": 512, "symmetry": "Au (∥ b)", "relative_intensity": 0, "raman_active": false, "kinetic_energy": "O 80%", "motion": "bends SeO₃ groups"}, {"frequency_cm-1": 628, "symmetry": "Bu (⊥ b)", "relative_intensity": 10, "raman_active": false, "kinetic_energy": "O 83%, Se 17%", "motion": "stretches Se–O antisymmetrically"}, {"frequency_cm-1": 633, "symmetry": "Au (∥ b)", "relative_intensity": 100, "raman_active": false, "kinetic_energy": "O 83%, Se 17%", "motion": "stretches Se–O antisymmetrically"}, {"frequency_cm-1": 633, "symmetry": "Ag", "relative_intensity": null, "raman_active": true, "kinetic_energy": "O 82%, Se 18%", "motion": "stretches Se–O antisymmetrically"}, {"frequency_cm-1": 634, "symmetry": "Bg", "relative_intensity": null, "raman_active": true, "kinetic_energy": "O 82%, Se 18%", "motion": "stretches Se–O antisymmetrically"}, {"frequency_cm-1": 710, "symmetry": "Bu (⊥ b)", "relative_intensity": 40, "raman_active": false, "kinetic_energy": "O 85%, Se 15%", "motion": "stretches Se–O"}, {"frequency_cm-1": 730, "symmetry": "Ag", "relative_intensity": null, "raman_active": true, "kinetic_energy": "O 86%", "motion": "stretches Se–O"}, {"frequency_cm-1": 730, "symmetry": "Au (∥ b)", "relative_intensity": 6, "raman_active": false, "kinetic_energy": "O 87%", "motion": "stretches Se–O"}, {"frequency_cm-1": 730, "symmetry": "Bg", "relative_intensity": null, "raman_active": true, "kinetic_energy": "O 86%", "motion": "stretches Se–O"}, {"frequency_cm-1": 834, "symmetry": "Bu (⊥ b)", "relative_intensity": 20, "raman_active": false, "kinetic_energy": "O 87%", "motion": "stretches Se–O"}, {"frequency_cm-1": 856, "symmetry": "Au (∥ b)", "relative_intensity": 0, "raman_active": false, "kinetic_energy": "O 85%, Se 15%", "motion": "stretches Se–O"}, {"frequency_cm-1": 858, "symmetry": "Ag", "relative_intensity": null, "raman_active": true, "kinetic_energy": "O 85%, Se 15%", "motion": "stretches Se–O"}, {"frequency_cm-1": 865, "symmetry": "Bg", "relative_intensity": null, "raman_active": true, "kinetic_energy": "O 85%", "motion": "stretches Se–O"}]}, "structure": {"cell": {"a": 7.729, "b": 5.315, "c": 14.803, "beta": 91.59}, "sites": [["Ag", "4a", 0, 0, 0], ["Ca", "4e", 0, 0.0668, 0.25], ["Se", "8f", 0.1369, 0.4994, 0.1076], ["O", "8f", 0.0324, 0.2179, 0.621], ["O", "8f", 0.038, 0.2958, 0.4035], ["O", "8f", 0.202, 0.4295, 0.2128]], "relaxed_in": "r²SCAN", "starting_structure": "a calculated one from the Open Quantum Materials Database"}, "ground_state": {"method": "r²SCAN", "program": "dft", "energy_above_hull_meV_per_atom": 64, "magnetic_order": "antiferromagnetic"}, "notes_on_the_results": {"notes": ["The Born charges, as means over directions and each element's atoms, are 1.86 for Ag, 2.66 for Ca, 2.90 for Se and −1.72 for O. A line's dipole needn't follow from the mean Born charges, since their principal values run from 0.96 to 2.64 for Ag, from 1.27 to 4.31 for Se and from −3.40 to −0.77 for O.", "The remaining notes are on the crystal's structure and ground state.", "Without a U, the gap in r²SCAN of a compound with moments on an open d shell can be several times too narrow."]}, "run_times": {"this_property": ["r²SCAN finite-difference Γ-point phonons with their ground state (40 atoms, 42 k-points, spin-polarised): 70 min on 16 vCPUs (AMD EPYC).", "r²SCAN single point with Berry-phase polarisation, 61 runs (40 atoms, 120 k-points, spin-polarised): 82 s to 6.7 min each on 16 vCPUs, summing to 3.0 h.", "HSE06 single point (40 atoms, 16 k-points, spin-polarised): 2.3 min on 16 vCPUs (Intel Xeon).", "HSE06 DFPT permittivity and Born charges with their ground state (40 atoms, 16 k-points, further k-points of its own for the field's response, spin-polarised): 30 min on 32 vCPUs (Intel Xeon).", "Together these used 83 vCPU-hours."]}}